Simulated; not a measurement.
{"property": "adsorption energy", "adsorbate": "HfCl4", "adsorbate_name": "hafnium tetrachloride", "adsorbate_formula": "Cl4Hf", "surface": "TiN(111), with a full layer of O in the places of the next N, and H on one O in three", "series": ["Adsorption of compounds of Hf on TiN(111), with a full layer of O in the places of the next N, and H on one O in three, changing the ligands", "Adsorption of the compounds MCl4 on TiN(111), with a full layer of O in the places of the next N, and H on one O in three, changing the central atom M", "Adsorption of HfCl4 on the metals, nitrides and oxides that meet in selective deposition, changing the surface", "Adsorption of HfCl4 on TiN(111), changing how the surface is ended"], "definition": "The energy of the slab with one adsorbate, less those of the relaxed clean slab and the free adsorbate, so that a negative one means binding. It has no zero-point, thermal or spin–orbit term.", "method": "Plane-wave PAW DFT in our DFT code, with a dipole correction and Gaussian smearing of 0.2 eV, extrapolated to none. r²SCAN+rVV10 relaxed the slabs at a cutoff of 570 eV with a shifted 2×2 mesh, and their energies are single points with a shifted 3×3 mesh. rev-vdW-DF2 and vdW-DF2 each relaxed the lowest structure and its references again, with no search of its own (so a looser form may be lower in it) and with the slab scaled to its own lattice, at 510 eV (570 for vdW-DF2). VASP 6.6.1 repeated the main single points at 600 eV, from two starts of the spins and with a free moment. Its slabs had real-space projectors, and each of their starts began with a rough run in RPBE. The free adsorbate is in a box, at Γ with 0.01 eV of smearing. Our DFT code's cutoffs are the middle of a smooth edge, and its single points have its search for lower electronic states. The slab's runs have no spin.", "slab": "The slab was cut from the bulk crystal, with 7 atomic layers, of which 4 are Ti. The lowest 3 are held at the bulk's places. A held layer of O covers its back. Its cell has 48 Ti, 36 N, 24 O and 4 H, and one adsorbate on one side, which is 1.08 per nm².", "search": "The learned potential PET-MAD with D3 and another learned potential proposed poses from 208 starts and 48 further moves. DFT took a few steps in 8 trials, and went on to relax 2. The search was for the whole molecule, and didn't look for its reactions, whose products may lie much lower. Starts were put in contact, so a barrier may lie between the gas and a structure here.", "known_errors": "This sort of face wasn't checked against measurements. On others r²SCAN+rVV10 mostly bound small adsorbates too strongly, with mean errors of 23% for atoms, radicals and CO on bare metals, 31% for other molecules there and 41% on bare conducting compounds. Against the RPA on its own structures, on Cu, Ru, Mo and TiN, r²SCAN+rVV10 bound molecules more strongly by 0.42 eV on average (44%, in 38 cases), and atoms and radicals by 0.45 eV (12%, in 17). rev-vdW-DF2 did so by 21% and 13%. In 70 random cases, two searches that were at least as thorough as this one differed by over 0.05 eV in five (by up to 1.2 eV, or about 50%), and in a sixth only one of them found a minimum with the molecule whole. So a lower structure is missed in a few per cent or more. In 25 cases, 1.3 to 2 times the area moved the energy by 0.02 eV on average (1%), and 0.19 at most. On ten metallic faces two more held layers moved CO's and O's energies by 0.06 eV on average (2%), and by 0.13 at most.", "notes": ["The full, ordered layer is an idealised ending."], "adsorption_energy_eV": {"r²SCAN+rVV10": -1.36, "rev-vdW-DF2": -1.14, "vdW-DF2": -0.91, "r²SCAN+rVV10 in VASP": -1.39}, "agreement": "The 3 functionals agree on the sign. They span 0.45 eV, or 33% of r²SCAN+rVV10's value.", "log10_of_the_desorption_rate_per_s": {"about": "Only an estimate, which takes the binding energy for the barrier. Its prefactor of 1e16 per second is assumed, and could be off by two or three powers of ten. Each 0.1 eV of error in the energy is about another, and r²SCAN+rVV10 mostly binds too strongly, so the true rate is probably higher, and may lie outside the range. A reaction may come first.", "150 °C": {"r²SCAN+rVV10": 0, "range_over_the_functionals": [0, 5]}, "300 °C": {"r²SCAN+rVV10": 4, "range_over_the_functionals": [4, 8]}}, "in_r²SCAN+rVV10": {"geometry": {"about": "A bond here is a distance within 0.4 Å of the sum of two covalent radii, or 0.3 Å with H.", "binding": "Its Hf is bonded to 1 O of the surface. It accepts 3 hydrogen bonds.", "bonds_to_the_surface": {"adsorbate Hf (which had bonds to 4 Cl) to surface O (which had bonds to 3 Ti)": {"ang": [2.02], "bond_index_ICOBI": [0.79]}}, "hydrogen_bonds_ang": [{"surface O–H···Cl": 2.05}, {"surface O–H···Cl": 2.08}, {"surface O–H···Cl": 2.09}], "height_of_its_lowest_Hf_over_the_outermost_O_ang": 2.21, "its_most_changed_bonds_free_and_adsorbed_ang": {"Hf–Cl": [[2.3, 2.426], [2.3, 2.425], [2.3, 2.417], [2.3, 2.359]]}, "largest_move_in_the_slab_but_for_H_ang": {"O": 0.24}, "shortest_distance_to_its_periodic_images_ang": 5.59}, "parts_of_the_energy_eV": {"straining_the_slab": 0.68, "straining_the_adsorbate": 2.58, "between_its_periodic_images_without_the_slab": 0.02, "joining_the_two_in_those_shapes": -4.64}, "rVV10's_term_within_the_whole_eV": -0.58, "bader_charges_e": {"net_on_the_adsorbate's_atoms": -0.06, "at_its_closest_bonds_before_and_after": {"adsorbate Hf (which had bonds to 4 Cl)": [2.39, 2.5], "surface O (which had bonds to 3 Ti)": [-1.23, -1.36]}}, "dipole_of_the_free_adsorbate_debye": 0.01, "work_function_clean_and_covered_eV": [3.53, 5.61], "vibrations": {"about": "Harmonic and unscaled. The slab is fixed but for atoms bonded to the adsorbate (unless 6.5 or more times as heavy as their partner), so some modes are partly the slab's. The zero-point change is with all of it fixed. The adsorbed list has only modes with over 12% of their kinetic energy on the adsorbate, so it may lack the Hf–O stretching against the surface, in which mostly the slab's lighter atom moves. Modes against the surface are rough, and those under 100 cm⁻¹ aren't listed.", "free_per_cm": [398, 396, 396, 383, 103, 103, 103, 103, 103], "adsorbed_per_cm": [363, 347, 320, 304, 281, 181, 167, 152, 140, 119, 115, 110], "change_of_zero_point_energy_on_adsorption_eV": 0.02}, "other_relaxed_structures": [{"binding": "Its Hf is bonded to 1 O of the surface. It accepts 3 hydrogen bonds.", "closest_bonds": ["adsorbate Hf (which had bonds to 4 Cl) to surface O (which had bonds to 3 Ti), 2.26 Å"], "energy_from_the_same_zero_eV": -1.02}], "structure": {"about": "In Å, from the slab's nearest atom, with z along the outward normal.", "cell_ang": [[10.347, 0.0, 0.0], [-5.174, 8.961, 0.0], [0.0, 0.0, 31.0]], "adsorbate": ["Hf -0.01 0.06 2.02", "Cl -0.02 2.31 2.74", "Cl -2.39 0.06 2.48", "Cl 2.37 0.08 2.48", "Cl 0.00 -2.24 2.77"], "nearest_atoms_of_the_slab": ["O 0.00 0.00 0.00", "H 0.00 -2.95 0.84", "H 2.62 1.32 0.83", "H -2.63 1.31 0.83", "O 2.60 1.48 -0.14", "O -2.60 1.48 -0.15", "O 0.00 -3.02 -0.15", "O 0.00 2.97 -0.27", "O -2.58 -1.52 -0.26", "O 2.59 -1.51 -0.26", "Ti 0.83 1.50 -1.28", "Ti -1.72 -0.07 -1.28", "Ti 0.90 -1.48 -1.27"]}}, "as_the_other_functionals_relaxed_it": {"rev-vdW-DF2": {"lattice_longer_by_percent": 0.1, "bond_from_its_Hf_to_O_ang": 2.03}, "vdW-DF2": {"lattice_longer_by_percent": 2.5, "bond_from_its_Hf_to_O_ang": 2.08}}, "orbital_levels_from_the_vacuum_eV": {"about": "An empty level within 1.2 eV of the vacuum is left out.", "r²SCAN+rVV10": {"free_adsorbate": {"highest_filled": -8.66, "lowest_empty": -2.77}}}, "runs_below": "They are those on the slab with its adsorbate, and any that ran out of memory. The references' had like inputs, and are left out with their warnings. The first steps were stopped after six on purpose, which our DFT code can call a failure.", "run_times": ["relaxations with a learned potential, and not DFT (117 atoms): 25 s on one shared H100.", "search for poses with the learned potential PET-MAD-S 1.6.0 and D3 (117 atoms): 855 s on 16 vCPUs (AMD EPYC).", "r²SCAN+rVV10 first steps from several poses in our DFT code, 2 runs (117 atoms): 595 to 626 s each on 8 vCPUs (AMD EPYC).", "r²SCAN+rVV10 relaxation in our DFT code (117 atoms): 373 s on 8 vCPUs (AMD EPYC).", "r²SCAN+rVV10 forces at displaced structures, for vibrations, in our DFT code (117 atoms): 2,411 s on 8 vCPUs (AMD EPYC).", "run in our DFT code that needed more memory, 2 runs: 444 to 775 s each on 8 vCPUs (AMD EPYC).", "r²SCAN+rVV10 single point in our DFT code (117 atoms): 343 s on 16 vCPUs (AMD EPYC).", "r²SCAN+rVV10 single point in our DFT code (117 atoms): 603 s on 8 vCPUs (AMD EPYC).", "rev-vdW-DF2 relaxation in our DFT code (117 atoms): 170 s on 8 vCPUs (AMD EPYC).", "rev-vdW-DF2 single point in our DFT code (117 atoms): 115 s on 8 vCPUs (AMD EPYC).", "vdW-DF2 relaxation in our DFT code (117 atoms): 177 s on 8 vCPUs (AMD EPYC).", "vdW-DF2 single point in our DFT code (117 atoms): 63 s on 16 vCPUs (AMD EPYC)."]}